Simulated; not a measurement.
{"formula": "La2VAgN", "space_group": "P4/mmm", "property": "plasma frequency and Fermi velocity", "method": {"name": "r²SCAN", "program": "The DFT code and BoltzTraP2 26.3.1", "known_error": "In our tests on 28 metals, its plasma frequencies missed the measured ones by 13% in the median and were mostly too high, most of all in the magnets Fe and FeSn, at 1.7 and 2.6 times the measured."}, "notes": ["BoltzTraP2 interpolated the bands from 180 irreducible k-points. The sums over the Fermi surface are at 300 K, without spin–orbit coupling. The plasma frequency is Drude's, unscreened. All electrons are taken to have one mean free path λ, which isn't calculated. Correlations that make electrons heavier are left out.", "These are the figures of the magnetic order that is given, and can change much with that order.", "The remaining notes are on the crystal's structure and ground state.", "r²SCAN can give a metal moments that are too large, or that the real one lacks, and can choose the wrong order."], "structure": {"cell": {"a": 5.336, "c": 3.883}, "sites": [["La", "2e", 0, 0.5, 0.5], ["V", "1a", 0, 0, 0], ["Ag", "1c", 0.5, 0.5, 0], ["N", "1b", 0, 0, 0.5]], "relaxed_in": "r²SCAN", "starting_structure": "a calculated one from the Alexandria database"}, "values": {"plasma_frequency_eV": 3.7, "rms_fermi_velocity_1e5_m_per_s": 4.98, "resistivity_times_mean_free_path_1e-16_ohm_m2": 18.5, "lowest_plasma_frequency_eV": 3.67, "highest_plasma_frequency_eV": 3.77, "resistivity_times_mean_free_path_along_best_axis_1e-16_ohm_m2": 18.3, "resistivity_times_mean_free_path_along_worst_axis_1e-16_ohm_m2": 18.7, "spin_polarisation_of_current_percent": 8}, "ground_state": {"method": "r²SCAN", "program": "dft", "energy_above_hull_meV_per_atom": 35, "magnetic_order": "ferromagnetic"}, "notes_on_the_results": {"notes": ["The plasma frequency is 3.67 eV in the ab plane and 3.77 along c, with a root mean square of 3.70.", "The resistivity times λ is 18.7 × 10⁻¹⁶ Ω m² in the ab plane and 18.3 along c, with a harmonic mean of 18.5.", "The mean plasma frequency is 2.72 eV for the majority spin and 2.51 eV for the minority spin, which add in squares. In these sums the two spins have 0.23 and 0.24 states per eV and atom, with root-mean-square velocities of 5.24 and 4.73 × 10⁵ m/s. With one relaxation time, the current's spin polarisation is 8%, in favour of the majority spin."]}, "run_times": {"this_property": ["r²SCAN single point with band energies (5 atoms, 800 k-points, bands at 80 k-points, spin-polarised): 22 s on 4 vCPUs (Intel Xeon).", "r²SCAN single point with band energies, 2 runs (5 atoms, 800 k-points, spin-polarised): 7 s (bands at 180 k-points) and 16 s (bands at 320 k-points) on 16 vCPUs.", "BoltzTraP2, band interpolation and Boltzmann transport, 2 runs (5 atoms, 10 bands): 8 s (80 irreducible k-points) and 10 s (180 irreducible k-points) on 4 vCPUs (Intel Xeon).", "Together these used 8.8 vCPU-minutes."]}}